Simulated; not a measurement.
{"formula": "BiTiGeO6", "space_group": "P-31c", "property": "band gap", "method": {"name": "HSE06, without phonons or spin–orbit coupling, but for the values that name the coupling", "program": "dft", "known_error": "In our tests HSE06 closed several narrow gaps, of up to 0.3 eV, and an optical one of 0.75 eV. A zero can also be false where the real crystal has a lower symmetry."}, "notes": ["The calculation keeps the crystal's symmetry, so it could miss a gap that needs orbitals or charges to order, or atoms to pair."], "structure": {"cell": {"a": 5.072, "c": 9.393}, "sites": [["Bi", "2b", 0, 0, 0], ["Ti", "2c", "1/3", "2/3", 0.25], ["Ge", "2d", "2/3", "1/3", 0.25], ["O", "12i", 0.0097, 0.3707, 0.6397]], "relaxed_in": "r²SCAN", "starting_structure": "a calculated one from the Alexandria database"}, "values": {"band_gap_eV": 0.0, "band_gap_with_spin_orbit_eV": 0.0}, "ground_state": {"method": "r²SCAN", "program": "dft", "energy_above_hull_meV_per_atom": 85, "band_gap_eV": 0.0, "band_gap_with_spin_orbit_eV": 0.0, "magnetic_order": "none"}, "notes_on_the_results": {"notes": ["The valence and conduction bands overlap, by at least 0.37 eV.", "When HSE06 is made self-consistent with spin–orbit coupling, any gap is still under 0.05 eV."]}, "run_times": {"this_property": ["HSE06 single point with band energies (18 atoms, 75 k-points, bands at 12 k-points): 37 s on 16 vCPUs (AMD EPYC).", "HSE06 single point (18 atoms, 75 k-points): 21 s on 16 vCPUs (AMD EPYC).", "HSE06+SOC single point with band energies (18 atoms, 75 k-points, bands at 2 k-points): 3.8 min on 32 vCPUs (AMD EPYC).", "Together these used 2.3 vCPU-hours."]}}